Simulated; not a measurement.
{"formula": "BaCuPdF6", "space_group": "C2", "property": "band gap", "method": {"name": "HSE06, without phonons or spin–orbit coupling", "program": "dft", "known_error": "In our tests on 44 magnetic insulators of 3d metals, HSE06 missed the measured gap, mostly an edge of absorption, by 0.7 eV on average, and was usually too wide."}, "notes": ["The least direct gap is taken within one spin.", "HSE06's band edges were sought on its k-mesh, at points where the ground state's bands lie at or near their edges, and where its own levels pointed to a narrower gap. So a place that symmetry doesn't fix is usually taken from those bands, and is only rough.", "Excitations within a partly filled d shell can absorb light far below this gap.", "Coordinates of k are in the reciprocal axes of the conventional cell.", "The remaining notes are on the crystal's structure and ground state.", "r²SCAN can choose the wrong magnetic order, or give one to a crystal that really has none."], "caution": "The crystal's structure or ground state is in some doubt; see the notes after the results.", "values": {"band_gap_eV": 4.1, "gap_type": "between opposite spins", "valence_top_at": "near k = (0.57, 0, 0.1)", "conduction_bottom_at": "near k = (0.57, 0, −0.24)", "least_direct_gap_eV": 4.4, "least_direct_gap_at": "near k = (0.57, 0, 0.1)"}, "structure": {"cell": {"a": 5.719, "b": 9.299, "c": 5.575, "beta": 92.77}, "sites": [["Ba", "2a", 0, 0, 0], ["Cu", "2b", 0, 0.3218, 0.5], ["Pd", "2b", 0, 0.6607, 0.5], ["F", "4c", 0.1359, 0.4721, 0.6994], ["F", "4c", 0.1705, 0.1777, 0.6841], ["F", "4c", 0.1854, 0.8055, 0.739]], "relaxed_in": "r²SCAN", "starting_structure": "a calculated one from the Alexandria database"}, "ground_state": {"method": "r²SCAN", "program": "dft", "energy_above_hull_meV_per_atom": 55, "band_gap_eV": 1.44, "magnetic_order": "ferrimagnetic", "kind_of_order_is_decided_in_this_method": false}, "notes_on_the_results": {"notes": ["The valence top is in the majority spin, and the conduction bottom in the other.", "The remaining notes are on the crystal's structure and ground state.", "The magnetic order is undecided, since the lowest states are too close to rank with confidence."]}, "run_times": {"this_property": ["HSE06 single point with band energies (9 atoms, 63 k-points, bands at 9 k-points, spin-polarised): 43 s on 16 vCPUs (AMD EPYC)."]}}